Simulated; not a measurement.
{"formula": "FeCoP2", "space_group": "Pmc2_1", "property": "magnetic ground state among collinear orders", "method": {"name": "r²SCAN", "program": "dft", "known_error": "On metals of V to Ni other than oxides and halides in our tests, it told rightly whether a magnet has a net moment or is an antiferromagnet in 82 of 96, made strong magnets' net moments 14% too large on average, and gave moments to 13 of 22 that have no magnetic order. Its competing phases and elements may have used any of our builds. Put on one zero, their energies agreed within 0.13 meV per atom in nine of ten, but about one magnetic run in fifty ended in another state."}, "notes": ["The moments are spins alone, and a site's is that within a sphere whose radius is about 0.4 of its atom's shortest bond.", "The polarisation is averaged over about 0.1 eV.", "Moments that are too large can reverse the polarisation's sign, as they do in iron.", "r²SCAN puts the magnetic metals Cr, Fe and Co too low in energy beside many of their compounds, so one that has been made can seem unstable, most of all where that element is among its competing phases.", "In our tests r²SCAN made most magnetic metals' net moments too large, a few by over half. A weak moment can be several times too large, and even a large one may not be real."], "caution": "Some of these results are doubtful; see the notes after them.", "values": {"magnetic_order": "ferromagnetic", "kind_of_order_is_decided_in_this_method": false, "net_moment_μB_per_formula_unit": 0.24, "magnetisation_T": 0.063, "site_moments_μB": {"Fe": [0.81, -0.17], "Co": [0.0, -0.12]}, "spin_polarisation_at_fermi_level_percent": 18}, "structure": {"cell": {"a": 3.208, "b": 5.579, "c": 5.011}, "sites": [["Fe", "2a", 0, 0.0515, 0], ["Co", "2b", 0.5, 0.4535, -0.0031], ["P", "2a", 0, 0.3249, 0.3113], ["P", "2b", 0.5, 0.1701, 0.6923]], "relaxed_in": "r²SCAN", "starting_structure": "a calculated one from the Open Quantum Materials Database"}, "ground_state": {"method": "r²SCAN", "program": "dft", "energy_above_hull_meV_per_atom": 4}, "notes_on_the_results": {"notes": ["The magnetic order is undecided, since the lowest states are too close to rank with confidence. The values are for one of them.", "This is the lowest state found from 15 collinear starts. With the two compared states relaxed and with the full k-points, the best other state, which has no moments, lies 3.7 meV per magnetic atom higher. The atoms that count as magnetic here are half of the Fe.", "In its magnetic order, a distortion strains the crystal by up to 0.3% and shifts atoms by up to 0.03 Å, which is averaged out in the structure that is given."]}}